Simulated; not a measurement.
{"fragment": "Cu(acac)", "formula": "CuC5H7O2", "abbreviations": {"acac": "acetylacetonate, C5H7O2"}, "face": "η₂-CuAl(001)", "about": "Part of a network of reactions for the thermal atomic layer deposition of CuAl on itself. The slab was cut from the crystal at rev-vdW-DF2's lattice (a = 12.064, b = 4.085, c = 6.914 Å), and is 11.3 Å thick, with its lowest 70% of atoms held and Al and Cu outermost. That cell is monoclinic, with β = 124.9°. In rev-vdW-DF2 it had the lowest surface energy of 43 endings of 6 low-index faces that aren't polar, each in its smallest cell, at chemical potentials midway between those of the film's equilibria with its two neighbouring solids. In rev-vdW-DF2's tests of this slab with Cl, CO and an adatom, a finer k-mesh than the energies' moved an energy of adsorption by up to 0.02 eV (1.6%), a wider cell (where the site was the same) by 0.01 eV (1.1%), and more held layers by 0.05 eV (3.6%), where the percentages are of those energies' mean size. The film is taken to be this form of the crystal, though it may grow in another, or be amorphous.", "method": "Plane-wave PAW DFT. rev-vdW-DF2 made the structures and vibrations, from starts that learned potentials proposed, and r²SCAN+rVV10, optB88-vdW and RPBE are single points on those structures. optB88-vdW is close kin to rev-vdW-DF2, so their agreement shows little, and RPBE has no dispersion, so it binds large fragments too weakly. A star marks what is adsorbed. Each fragment is alone in its cell on a clean face, where a film that grows is crowded and rough. Energies are electronic, with no zero-point energy unless they say so. The slab is Al60Cu55, with its lowest 80 atoms held, in a cell of 1.23 nm² by 30 Å, with a dipole correction. Its k-mesh is 2×2 shifted for structures and 3×3 shifted for energies, which are extrapolated from a Gaussian smearing of 0.2 eV. Each energy had a search for lower electronic states. rev-vdW-DF2's also tested for a magnet, and the other methods have spin only where it found one. Free molecules and solids were relaxed in rev-vdW-DF2 too, in cells and meshes of their own, and each method has one cutoff for them and the slab. Atoms count as bonded within 1.22 times the sum of their covalent radii plus 0.1 Å, and hollows of different stacking aren't told apart. Wavenumbers are with the slab held still, so by the reduced mass the stretch of a bond to one of its atoms is too low, by up to about half where that atom is much the lighter.", "search": "The learned potential PET-MAD relaxed 112 starts, which were made by docking it at random sites. It then tried 96 changes to the lowest. Another learned potential relaxed 144 more starts. DFT relaxed 5 of the proposed structures.", "known_errors": ["Against 9 binding energies of H, O and small molecules on Ru, Rh and Ir, derived from measurements, the mean absolute error was 0.33 eV (29% of the mean size) in rev-vdW-DF2, 0.49 (43%) in r²SCAN+rVV10, 0.33 (29%) in optB88-vdW and 0.29 (25%) in RPBE. In rev-vdW-DF2, all of them were too strong. RPBE's error is mostly that of NH₃ and two alkanes, which it binds too weakly or not at all. In rev-vdW-DF2, 7 differences between them of over 0.2 eV (0.61 on average) were 25% off, and 100% had the right sign. So rev-vdW-DF2 missed our pass mark (0.2 eV and 25%, with differences under 50% off and 85% right in sign). Trends between faces are barely tested. No measured case had a halogen, a precursor or a large ligand, or was on Mo or a compound.", "In all 26 whole reactions that were checked against tabulated enthalpies (of metal halides, carbonyls and RuO₄), all four methods put the way from the gaseous precursor to the film too far uphill, by a mean 1.6 to 1.9 eV a molecule (47% to 57% of the mean size). Their spread doesn't show this error, and how it's shared among the steps is unknown.", "A random 75 early fragments were searched again, about three times as hard and from another seed. In rev-vdW-DF2 that found a state over 0.1 eV lower (3% of a mean formation energy) in 6 of them, by at most 0.8 eV. The larger ones among them had had about 50 to 65 starts on PET-MAD, where later ones have 112."], "first_starts_that_became_something_else_on_PET-MAD": {"Cu* + acac*": 4}, "formation_energy_eV": {"reaction": "Cu(solid) + 5 CH4(g) + 2 H2O(g) → Cu(acac)* + 8.5 H2(g)", "rev-vdW-DF2": 3.41, "r²SCAN+rVV10": 4.07, "optB88-vdW": 3.03, "RPBE": 5.5, "range": "2.47 eV, 62% of their mean size (1.04 eV without RPBE)", "signs": "agree"}, "in_rev-vdW-DF2": {"bonded": "Cu to 3 Al and 2 Cu; C to 1 Al; O to 1 Al (×2)", "bonds_to_the_slab_Å": {"Cu1–Cu(s)": [2.48, 2.57], "Cu1–Al(s)": [2.5, 2.56, 2.78], "C6–Al(s)": [2.15], "O7–Al(s)": [1.77], "O15–Al(s)": [1.83]}, "own_bonds_Å": {"C2–C6": 1.53, "Cu1–O7": 2.2, "C6–O7": 1.45, "C6–C8": 1.48, "C8–C10": 1.36, "C10–C11": 1.5, "Cu1–O15": 2.04, "C10–O15": 1.39}, "bader_charge_e": -2.15, "bader_charges_e": {"Cu1": 0.03, "C2": 0.03, "C6": -0.03, "O7": -1.3, "C8": -0.05, "C10": 0.46, "C11": 0.04, "O15": -1.32}, "work_function_eV": {"clean": 4.09, "with_it": 4.05}, "d_band_centre_of_the_bonded_atoms_when_clean_eV": -3.59, "largest_move_of_a_slab_atom_Å": 0.64, "poses_and_their_eV_above_it_on_the_structures_mesh": [["Cu to 3 Al and 2 Cu; C to 1 Al; O to 1 Al (×2)", 0.0], ["Cu to 3 Al and 2 Cu; O to 1 Al (×2)", 0.25], ["Cu to 3 Al and 2 Cu; O to 1 Al (×2)", 0.26], ["Cu to 3 Al and 2 Cu; C to 1 Al and 1 Cu; O to 1 Al (×2)", 0.26], ["Cu to 3 Al and 2 Cu; O to 1 Al", 0.6]], "structure_Å": "Cu1 0.00 0.00 1.35; C2 3.91 -1.40 3.00; H3 4.04 -2.38 2.51; H4 3.28 -1.55 3.89; H5 4.90 -1.03 3.32; C6 3.25 -0.41 2.04; O7 1.96 -0.95 1.67; C8 3.12 0.93 2.66; H9 3.95 1.21 3.31; C10 2.10 1.83 2.63; C11 2.07 3.06 3.48; H12 1.94 3.96 2.85; H13 2.99 3.17 4.07; H14 1.20 3.03 4.16; O15 0.96 1.73 1.84; Cu(s) 0.05 0.11 -1.22; Al(s) 1.22 2.15 0.07; Cu(s) -1.06 -1.79 0.01; Al(s) 1.51 -1.65 0.10; Al(s) -2.13 0.47 0.13; Al(s) 4.46 -0.07 0.29"}, "run_times": ["a search for a fragment's poses with the learned potential PET-MAD (130 atoms): 1,705 s on 16 vCPUs (AMD EPYC).", "relaxations with a learned potential, and not DFT (130 atoms): 40 s on one shared H100.", "rev-vdW-DF2 relaxation of a slab, 6 runs (115 to 130 atoms): 109 to 1,118 s each on 16 vCPUs (AMD EPYC, Intel Xeon).", "rev-vdW-DF2 single point on a slab, with a search for lower electronic states, 3 runs (115 to 130 atoms): 36 to 579 s each on 16 vCPUs (AMD EPYC).", "r²SCAN+rVV10 single point on a slab, with a search for lower electronic states, 2 runs (115 to 130 atoms): 228 to 472 s each on 16 vCPUs (AMD EPYC, Intel Xeon).", "optB88-vdW single point on a slab, with a search for lower electronic states, 2 runs (115 to 130 atoms): 135 to 222 s each on 16 vCPUs (Intel Xeon).", "RPBE single point on a slab, with a search for lower electronic states, 2 runs (115 to 130 atoms): 81 to 85 s each on 16 vCPUs (AMD EPYC).", "rev-vdW-DF2 force constants of an adsorbate by finite differences in the DFT code, 3 runs (130 atoms): 807 to 2,856 s each on 16 vCPUs (AMD EPYC, Intel Xeon)."]}